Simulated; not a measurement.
{"formula": "ZrO2", "space_group": "Fm-3m", "property": "relaxed structure and ground state", "method": {"name": "B3LYP", "program": "dft", "in_general": "The crystal is relaxed with density functional theory in a plane-wave PAW code, using B3LYP, a hybrid functional that was fitted to molecules, with a fifth of exact exchange, with spin. DFT starts from a learned potential's guess (PET-MAD or PET-OMat) where that lies near the starting structure, and from the starting structure too where the guess goes far. A few collinear magnetic orders are tried wherever a moment survives, and the relaxation keeps the starting symmetry unless such an order lowers it. All this is at 0 K, for perfectly ordered crystals, without zero-point energy, spin–orbit coupling, a Hubbard U or long-range dispersion forces. Here r²SCAN relaxes each crystal first and searches its magnetic orders. B3LYP then relaxes it again on a coarser k-mesh, and its energy is corrected to the usual mesh by the change that r²SCAN shows between the two. In HSE06, where we tested it, that leaves an error of about 2 meV per atom in an insulator, and up to 20 in a metal. Where both functionals give a crystal no moments and a gap of over 0.15 eV, and r²SCAN shows that the coarser mesh displaces its structure, that is corrected in the same way.", "caveats": ["Pure ZrO₂ is cubic only when very hot. Cubic crystals measured at room temperature usually hold Y or Ca, with O vacancies. This is the pure oxide."]}, "structure": {"cell": {"a": 5.117}, "sites": [["Zr", "4a", 0, 0, 0], ["O", "8c", 0.25, 0.25, 0.25]], "relaxed_in": "B3LYP", "starting_structure": "a measured one from the Crystallography Open Database", "before_relaxation": {"space_group": "Fm-3m", "cell": {"a": 5.09}, "sites": [["Zr", "4a", 0, 0, 0], ["O", "8c", 0.25, 0.25, 0.25]]}}, "values": {"volume_Å3_per_atom": 11.16, "density_g_per_cm3": 6.11, "formation_energy_eV_per_atom": -3.694, "band_gap_eV": 5.24, "least_direct_gap_eV": 5.66, "magnetic_order": "none"}, "measured": ["Measured at an unlisted temperature: a = 5.090 Å (Katz, Journal of the American Ceramic Society 54, 531, 1971; COD 1521753). The relaxed volume is 1.6% larger."], "notes_on_the_results": {"notes": ["Relaxed ZrO₂: space group Fm-3m, 3 atoms in the primitive cell, 11.16 Å³ per atom, 6.11 g/cm³", "Neighbours: Zr has 8 O at 2.22 Å [ZrO₈ cube]. O has 4 Zr at 2.22 Å. The shortest Zr–Zr distance is 3.62 Å.", "Formation energy: −3.694 eV per atom, from hcp Zr (space group P6_3/mmc) and O₂ molecules.", "Magnetism: no moments.", "r²SCAN had relaxed the crystal to 10.99 Å³ per atom.", "Band gap (B3LYP): 5.24 eV, indirect, from X to Γ. The least direct gap is 5.66 eV, at X. On this structure r²SCAN's gap is 3.84 eV, and its least direct gap is 4.23 eV."]}, "run_times": {"this_calculation": ["r²SCAN single point, 4 runs (3 atoms): from 2 s (7×7×7 k-mesh, spin-polarised) to 2 s (5×5×5 k-mesh) on 4 vCPUs (Intel Xeon), summing to 8 s.", "r²SCAN relaxation (3 atoms, 7×7×7 k-mesh, 4 steps): 2 s on 4 vCPUs (Intel Xeon 6975P-C).", "B3LYP relaxation (3 atoms, 5×5×5 k-mesh, 4 steps): 24 s on 16 vCPUs (Intel Xeon).", "r²SCAN single point with band energies, 2 runs (3 atoms, 7×7×7 k-mesh): 1 s (bands at 72 k-points) and 1 s (bands at 5 k-points) on 4 vCPUs (Intel Xeon).", "B3LYP single point with band energies (3 atoms, 5×5×5 k-mesh, bands at 3 k-points): 4 s on 16 vCPUs (Intel Xeon).", "Together these used 8.3 vCPU-minutes."]}}